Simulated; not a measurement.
{"formula": "Sr2AlNbO6", "space_group": "Fm-3m", "property": "point defect", "of": {"defect": "Al vacancy"}, "method": {"name": "HSE06 supercell at one k-point, with the atoms held where r²SCAN left them after a search in PBEsol, and corrected for its size", "program": "VASP 6.6.1, with our DFT code for the band gap and the permittivities, and pydefect 0.10.1 for the correction"}, "notes": ["VASP then ran HSE06 on six of the defect's structures and on the perfect cell, with the atoms held. Those are the states that were stable in r²SCAN or might become so, and the hybrid hasn't tested any other charge. The valence-band top is the perfect cell's highest level, moved by r²SCAN's step from its k-point to the true top, and the gap of 4.5 eV is HSE06's by our DFT code.", "Only the nearest neighbours are listed, so longer bonds may be left out.", "In such a compound of Nb, HSE06's gap may be too wide as well as too narrow, and the levels' depths err with it.", "The remaining notes are on the crystal's structure and ground state.", "In a wide-gap oxide of Ti, V, Nb, Ta, Mo or W, the gap in r²SCAN is typically 0 to 15% below the measured edge of absorption, by our tests."], "caution": "Some of these results are doubtful; see the notes after them.", "values": {"host_band_gap_eV": 4.51, "stable_charges": null, "transition_levels": [{"charges": "+3/+1", "above_valence_band_eV": null, "below_conduction_band_eV": null}, {"charges": "+1/-3", "above_valence_band_eV": null, "below_conduction_band_eV": null}]}, "structure": {"cell": {"a": 7.788}, "sites": [["Sr", "8c", 0.25, 0.25, 0.25], ["Al", "4a", 0, 0, 0], ["Nb", "4b", 0.5, 0.5, 0.5], ["O", "24e", 0.2455, 0, 0]], "relaxed_in": "r²SCAN", "starting_structure": "a calculated one from the Materials Cloud three-dimensional crystals database, as copied in the data set Massive Atomic Diversity"}, "ground_state": {"method": "r²SCAN", "program": "our DFT code", "energy_above_hull_meV_per_atom": 0, "magnetic_order": "none"}, "notes_on_the_results": {"notes": ["Charges from +3 to −3 were calculated, in a supercell of 60 atoms whose images lie 9.5 Å apart. There, at one mean-value k-point, away from Γ, VASP relaxed 31 defect structures with PBEsol, and then, with r²SCAN, the best at each charge that the defect held. A relaxation stops, often at its first step in the second functional, once it is predicted to gain under 4 meV more in the first or 8 meV in the second, and that gain is counted. One that runs out of steps may have up to 50 meV left. The size correction (after Kumagai and Oba) uses a static permittivity of 26.", "As the Fermi level rises through the gap, the defect's charge seems to go from +3 to +1, then −3. (+3/+1) isn't settled, and came out 0.73 eV above the valence-band top and 3.78 eV below the conduction-band bottom. It takes more than one electron at once (negative U), and there the charge +2 lies 0.11 eV higher. (+1/−3) isn't settled: at a charge of −2, not every starting structure settled in the search for a distortion that traps its hole. Whatever that state's energy, the charges −1 and −3 cross 0.73 eV above the valence-band top and 3.78 eV below the conduction-band bottom. The charge of +1 may not be stable at all, since the state at a charge of −2 may lie lower.", "Counting from the valence-band top, the study from r²SCAN's energies, in the same gap, has (+3/+2) at 0.53 eV; (+2/+1) at 0.84 eV; (+1/−3) unsettled at 1.11 eV.", "At a charge of −3, its 6 nearest O (at first 1.91 Å away) move about 0.15 Å outwards. At a charge of +1, one O atom nearby moves 1.6 Å, and then has 2 O at 1.46 Å. At a charge of +3, one O atom nearby moves 1.7 Å, into the empty site, and then has 2 O at 1.40 to 1.50 Å, while one other O atom moves 1.2 Å, and 4 atoms have between them formed 3 O–O bonds of 1.40 to 1.50 Å.", "At a charge of +2, HSE06 leaves a force of 1.9 eV/Å, net of any in the perfect cell, on an atom of a localised state that misses being stable by 0.11 eV, so that state might gain up to some tenths of an eV by relaxing.", "At a charge of −1 or above, the vacancy's holes can bond the anions around it in many ways. So further starting structures brought those anions together, or moved one towards the empty site. The most promising new structures, if any, were also relaxed in r²SCAN, and count where it finds them clearly lower. A still lower one isn't ruled out. Not every starting structure settled in the search for a distortion that traps a hole at a charge of −3, so a lower state at a charge of −2 may have been missed.", "These further numbers aren't settled. By HSE06's own states, at +3, +2, +1, 0, −1 and −3, (+1/−3) lies 1.15 eV above the valence-band top.", "The study in r²SCAN has these doubts, which the hybrid hasn't tested. With the Fermi level at the valence-band top, Nb on Al's site and a distant vacancy of Nb together cost 2.8 eV less, so there this vacancy may turn into such a pair."], "on_the_method": {"known_error": "This sort of defect wasn't checked systematically, but donors' levels deeper than 0.1 eV were 0.3 eV from measured ones on average, and anion vacancies' 0.5 eV."}}, "run_times": {"this_property": ["Our DFT code, r²SCAN single point (10 atoms, 4×4×4 k-mesh): 4 s on 4 vCPUs (Intel Xeon 6975P-C).", "Our DFT code, HSE06 single point (10 atoms, 4×4×4 k-mesh): 8 s on 16 vCPUs (Intel Xeon).", "Our DFT code, r²SCAN single point with band energies (10 atoms, 6×6×6 k-mesh, bands at 4 k-points): 6 s on 4 vCPUs (Intel Xeon 6975P-C).", "Our DFT code, r²SCAN DFPT Γ-point phonons, permittivity and Born charges with their ground state (10 atoms, 4×4×4 k-mesh, further k-points of its own for the field's response): 24 s on 4 vCPUs (AMD EPYC).", "pydefect, finite-size charge corrections, 41 runs: 2 to 3 s each on 4 vCPUs, summing to 1.8 min.", "Its runs, timed or not, include those on the perfect crystal, and the semilocal search for the defect's structures."]}}